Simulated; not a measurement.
{"formula": "NaF", "space_group": "Fm-3m", "property": "the elastic constants, and the bulk, shear and Young's moduli", "method": {"name": "small strains, starting from the crystal as relaxed in vdW-DF-cx", "program": "VASP 6.6.1", "run_in": "vdW-DF-cx", "as_run": ["VASP strained the relaxed crystal, in vdW-DF-cx."], "in_general": "The cell is strained slightly along each independent direction, its atoms are relaxed, and the elastic constants are read from the stresses, in the ground state's own method and magnetic order. The moduli are Hill's means for a dense polycrystal at 0 K. They say how a perfect crystal gives at first, and nothing of when it yields or breaks. Our DFT code, VASP or ABINIT gives the forces and stresses, and our own scripts fit the constants to them. Outside our DFT code they also relax the atoms, and they correct VASP's stress for its cutoff."}, "notes": ["VASP strained the relaxed crystal, in vdW-DF-cx."], "structure": {"cell": {"a": 4.688}, "sites": [["Na", "4a", 0, 0, 0], ["F", "4b", 0.5, 0.5, 0.5]], "relaxed_in": "vdW-DF-cx", "starting_structure": "a measured one from the Crystallography Open Database"}, "values": {"bulk_modulus_in_GPa": 44, "shear_modulus_in_GPa": 31, "Young's_modulus_in_GPa": 75}, "notes_on_the_results": {"notes": ["Elastic constants in GPa (atoms relaxed under strains of about 1%): C₁₁ = 95.4, C₁₂ = 17.6, C₄₄ = 26.6.", "A polycrystal, by Hill's mean: bulk modulus 43.5 GPa, shear modulus 31.0 GPa, Young's modulus 75.2 GPa, Poisson's ratio 0.21."]}, "run_times": {"this_calculation": ["The learned potential PET-OMat, finite-difference Hessian to precondition DFT's relaxation, 2 runs (2 atoms): 1 s each on 4 vCPUs (AMD EPYC).", "VASP, vdW-DF-cx relaxation in a fixed cell for the elastic constants, 2 runs (2 atoms, 9×9×9 k-mesh, 1 step): 12 to 13 s each on 16 vCPUs (AMD EPYC).", "Together these used 6.8 vCPU-minutes."]}}